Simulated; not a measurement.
{"formula": "Tl2NbSCl5", "space_group": "I4mm", "property": "Bader charges", "method": {"name": "r²SCAN+rVV10, with Bader's analysis of the density", "program": "our DFT code", "known_error": "In our tests on over 100 crystals, our DFT code's and VASP's mean charges of an element differed by 0.01 e in the median, and by about 0.3 e at most, in perchlorates, where our DFT code's match a calculation with all the electrons."}, "notes": ["Sites are numbered by element in the order of the structure's list, and are given only where an element's atoms differ by 0.05 e or more.", "A Bader charge is not an oxidation state: in a salt it's usually smaller, and in an alloy it also counts how the atoms share the space.", "Our own script averages the atoms' charges, and gives any maximum of the density on a bond between two like atoms of a non-metal or metalloid to those atoms.", "The values leave out spin–orbit coupling.", "The remaining notes are on the crystal's structure and ground state.", "The gap of a halide in r²SCAN+rVV10 is typically 25 to 35% too narrow, by our tests."], "values": {"mean_charges_e": {"Tl": 0.79, "Nb": 2.28, "S": -0.73, "Cl": -0.63}, "charges_of_unlike_sites_e": {"Cl1": -0.7, "Cl2": -0.61}, "mean_basin_volumes_Å3": {"Tl": 29.4, "Nb": 11.2, "S": 28.3, "Cl": 27.3}}, "structure": {"cell": {"a": 6.788, "c": 10.201}, "sites": [["Tl", "4b", 0, 0.5, 0], ["Nb", "2a", 0, 0, 0.2327], ["S", "2a", 0, 0, 0.0169], ["Cl", "2a", 0, 0, 0.4907], ["Cl", "8c", 0.248, 0.248, 0.2594]], "relaxed_in": "r²SCAN+rVV10", "starting_structure": "a calculated one from the Alexandria database"}, "ground_state": {"method": "r²SCAN+rVV10", "program": "our DFT code", "energy_above_hull_meV_per_atom": 0, "magnetic_order": "none"}, "run_times": {"this_property": ["Our DFT code, r²SCAN+rVV10 single point with Bader charges (9 atoms, 200 k-points): 26 s on 4 vCPUs (Intel Xeon)."]}}